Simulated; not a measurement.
{"formula": "Cr5Si3B", "space_group": "P6_3/mcm", "property": "magnetic ground state among collinear orders", "method": {"name": "r²SCAN", "program": "dft", "known_error": "On metals of V to Ni other than oxides and halides in our tests, it told rightly whether a magnet has a net moment or is an antiferromagnet in 82 of 96, made strong magnets' net moments 14% too large on average, and gave moments to 13 of 22 that have no magnetic order."}, "notes": ["The moments are spins alone, and a site's is that within a sphere whose radius is about 0.4 of its atom's shortest bond.", "A label such as Cr1 counts that element's sites, in the structure's order.", "The polarisation is averaged over about 0.1 eV.", "Moments that are too large can reverse the polarisation's sign, as they do in iron.", "r²SCAN puts the magnetic metals Cr, Fe and Co too low in energy beside many of their compounds, so one that has been made can seem unstable, most of all where that element is among its competing phases.", "In our tests r²SCAN made most magnetic metals' net moments too large, a few by over half. A weak moment can be several times too large, and even a large one may not be real."], "caution": "Some of these results are doubtful; see the notes after them.", "structure": {"cell": {"a": 6.981, "c": 4.711}, "sites": [["Cr", "4d", "1/3", "2/3", 0], ["Cr", "6g", 0.2469, 0, 0.25], ["Si", "6g", 0.5985, 0, 0.25], ["B", "2b", 0, 0, 0]], "relaxed_in": "r²SCAN", "starting_structure": "a calculated one from the Materials Project"}, "values": {"magnetic_order": "ferromagnetic", "kind_of_order_is_decided_in_this_method": true, "net_moment_μB_per_formula_unit": 5.2, "magnetisation_T": 0.61, "site_moments_μB": {"Cr1": 0.78, "Cr2": 1.17, "Si": -0.08, "B": -0.12}, "spin_polarisation_at_fermi_level_percent": 0, "list_of_orders": [{"order": "parallel spins", "energy_meV_per_magnetic_atom": 0}, {"order": "spins opposed in half of the Cr2–Cr2 pairs at 2.92 Å (0.9 to 1.3 μB on only 4/5 of the Cr)", "energy_meV_per_magnetic_atom": 34}, {"order": "spins opposed in half of the Cr1–Cr1 pairs at 2.36 Å and half of the Cr2–Cr2 pairs at 2.92 Å (0.4 to 1.5 μB on Cr)", "energy_meV_per_magnetic_atom": 53}, {"order": "spins opposed in all of the Cr1–Cr1 pairs at 2.36 Å (1.3 μB on only 2/5 of the Cr)", "energy_meV_per_magnetic_atom": 56}]}, "ground_state": {"method": "r²SCAN", "program": "dft", "energy_above_hull_meV_per_atom": 35}, "notes_on_the_results": {"notes": ["By their coarse meshes of k-points, the list's energies can be several meV off.", "This is the lowest state found from 16 collinear starts. The list's distances and energies, per Cr, are from rougher runs with fewer k-points, on the structure relaxed from parallel spins. With the two compared states relaxed and with the full k-points, the best other state lies 31 meV per Cr higher. The list leaves out further states, from +71 up."]}}